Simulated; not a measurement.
{"formula": "AgNb2Se4", "space_group": "P3m1", "property": "plasma frequency and Fermi velocity", "method": {"name": "r²SCAN+rVV10", "program": "The DFT code and BoltzTraP2 26.3.1", "known_error": "In our tests on 28 metals, its plasma frequencies missed the measured ones by 13% in the median and were mostly too high, most of all in the magnets Fe and FeSn, at 1.7 and 2.6 times the measured."}, "notes": ["BoltzTraP2 interpolated the bands from 180 irreducible k-points. The sums over the Fermi surface are at 300 K, without spin–orbit coupling. The plasma frequency is Drude's, unscreened. All electrons are taken to have one mean free path λ, which isn't calculated. Correlations that make electrons heavier are left out."], "structure": {"cell": {"a": 3.498, "c": 14.078}, "sites": [["Ag", "1a", 0, 0, 0], ["Nb", "1a", 0, 0, 0.2522], ["Nb", "1b", "1/3", "2/3", 0.7047], ["Se", "1a", 0, 0, 0.5895], ["Se", "1a", 0, 0, 0.8214], ["Se", "1b", "1/3", "2/3", 0.1338], ["Se", "1b", "1/3", "2/3", 0.3675]], "relaxed_in": "r²SCAN+rVV10", "starting_structure": "a calculated one, made by putting other elements into a structure from the Materials Project or the Crystallography Open Database and relaxing it with the learned potential PET-OMat"}, "values": {"plasma_frequency_eV": 2.34, "rms_fermi_velocity_1e5_m_per_s": 2.92, "resistivity_times_mean_free_path_1e-16_ohm_m2": 27.0, "lowest_plasma_frequency_eV": 1.43, "highest_plasma_frequency_eV": 2.68, "resistivity_times_mean_free_path_along_best_axis_1e-16_ohm_m2": 20.8, "resistivity_times_mean_free_path_along_worst_axis_1e-16_ohm_m2": 65.9}, "ground_state": {"method": "r²SCAN+rVV10", "program": "dft", "energy_above_hull_meV_per_atom": 38, "magnetic_order": "none"}, "notes_on_the_results": {"notes": ["The plasma frequency is 2.68 eV in the ab plane and 1.43 along c, with a root mean square of 2.34. On their own k-mesh, these sums have 0.53 states per eV and atom at the Fermi level.", "The resistivity times λ is 20.8 × 10⁻¹⁶ Ω m² in the ab plane and 65.9 along c, with a harmonic mean of 27.0."]}, "run_times": {"this_property": ["r²SCAN+rVV10 single point with band energies (7 atoms, 363 k-points, bands at 77 k-points): 22 s on 4 vCPUs (AMD EPYC).", "r²SCAN+rVV10 single point with band energies, 2 runs (7 atoms, 363 k-points): 12 s (bands at 180 k-points) and 17 s (bands at 320 k-points) on 16 vCPUs (AMD EPYC).", "BoltzTraP2, band interpolation and Boltzmann transport, 2 runs (7 atoms, 2 bands): 2 s (180 irreducible k-points) and 3 s (77 irreducible k-points) on 4 vCPUs (AMD EPYC).", "Together these used 9.5 vCPU-minutes."]}}